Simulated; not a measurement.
{"material": "amorphous Si₃₃Ge₃₂Se₃₅", "family": "selector and phase-change alloys", "design": {"base": "Ge", "second": "Si", "second_percent": 33, "third": "Se", "third_percent": 35, "fourth": null, "fourth_percent": 0}, "nominal_atomic_percent": {"Ge": 32.0, "Se": 35.0, "Si": 33.0}, "method": "One cell of this glass, which learned potentials quenched from the melt and DFT then relaxed. One cell's values scatter about the glass's. The melts were cooled under a load, which was chosen to bring six trial glasses near their measured densities. So fast a quench leaves more disorder than a real glass has, and the composition may really crystallise or unmix. VASP then calculated the cells in r²SCAN+rVV10 at one k-point, without spin. A cell counts as relaxed if no force is over 0.15 eV/Å. A learned potential proposes how the ions follow a strain or a field, and directions in which it slides are pinned. That can leave one cell's modulus a fifth too high. The moduli are Voigt's averages, an upper bound. Neighbours are counted within 0.4 Å of the sum of their covalent radii but not across four-membered rings, and their means are over the atoms. The mean bond length averages each kind of bond's median. The formation energy is from the elements' crystals and molecules, whose runs had their own cutoff and k-meshes, with no correction. The electrons' responses are plain r²SCAN's. The spectrum is of independent electrons on a finer mesh, with the empty bands raised by HSE06's shift. Tauc's line is fitted where α is 100,000 to 400,000 per cm. The index is at 1550 nm, from that spectrum alone. The index leaves out the defects' absorption, below the Tauc gap or under 0.25 eV in r²SCAN. A nearly gapless cell's index can be a fifth from the others'.", "check_against_measurements": {"summary": "Against measurements on chalcogenide films and glasses, this method's mean error, and its root-mean-square error in a change, were: density 3% low and 4% (32 cases, and 1 with no value); Young's modulus 14% low and 20% (32 cases); index 7% high and 11% (18 cases); dielectric constant κ 4% high and 24% (8 cases, and 2 with no value); Tauc gap 22% low and 29% (27 cases). Over amorphous materials of all sorts, they were 1% high and 2% for 50 bond lengths, and 1% high and 13% for 53 coordination numbers. Between like materials the Tauc gap did no better than predicting no change. There were too few cases to judge dielectric constant κ. No formation energy or thermal conductivity was compared.", "properties": {"density": {"bar": "met", "least_change_taken_as_resolved": "10%"}, "Young's modulus": {"bar": "missed, with an error in a change of 20%, against a bar of 13% and 44% for predicting no change", "least_change_taken_as_resolved": "22%"}, "refractive index": {"bar": "missed, with an error in a change of 11%, against a bar of 3.5% and 22% for predicting no change", "least_change_taken_as_resolved": "13%"}, "mean bond length": {"bar": "missed, with an error in a change of 2.7% among films, against a bar of 2% and 22% for predicting no change", "least_change_taken_as_resolved": "4%"}, "mean coordination number": {"bar": "missed, with an error in a change of 13% (15% among films), against a bar of 10% and 69% for predicting no change", "least_change_taken_as_resolved": "17%"}}, "failed": {"Tauc gap, between like materials": "an error in a change of 29%, against a bar of 9% and 24% for predicting no change"}}, "atoms_in_the_cell": {"Ge": 32, "Se": 35, "Si": 33}, "density_g_per_cm3": 4.123, "youngs_modulus_gpa": 53.816, "mean_coordination": 3.3, "mean_bond_length_angstrom": 2.414, "formation_energy_ev_per_atom": -0.058, "bulk_modulus_gpa": 37.315, "shear_modulus_gpa": 21.362, "failures": [], "structure_from_the_learned_potential": {"cubic_cell_side_angstrom": 13.45, "positions_angstrom": {"Ge": [[10.413, 2.963, 2.089], [12.15, 2.77, 3.874], [6.376, 9.652, 9.104], [12.501, 8.452, 5.186], [5.717, 2.922, 4.09], [10.323, 0.379, 6.925], [9.641, 4.846, 0.444], [0.98, 3.217, 3.102], [7.203, 11.195, 4.469], [10.191, 5.771, 11.559], [10.846, 13.287, 9.545], [8.872, 4.247, 5.25], [11.392, 1.724, 0.155], [2.065, 1.005, 3.615], [4.145, 12.882, 8.591], [8.948, 9.651, 3.639], [7.592, 10.764, 7.003], [0.807, 5.123, 10.085], [4.763, 3.282, 10.285], [7.964, 6.464, 4.804], [12.49, 6.682, 11.08], [2.166, 5.262, 4.093], [1.599, 0.924, 13.425], [2.33, 7.536, 2.855], [8.188, 2.7, 3.508], [4.859, 7.791, 2.06], [1.693, 12.714, 1.809], [9.272, 10.679, 1.482], [1.996, 8.729, 11.028], [1.081, 9.794, 7.426], [11.518, 6.774, 3.643], [12.247, 0.501, 5.042]], "Se": [[8.083, 6.496, 1.313], [4.839, 13.004, 5.485], [5.97, 2.838, 6.489], [10.371, 12.781, 1.817], [2.96, 1.411, 9.775], [5.138, 10.175, 3.428], [10.57, 9.211, 0.108], [4.634, 4.978, 1.21], [8.528, 7.894, 6.699], [5.628, 5.917, 7.782], [2.514, 10.127, 5.464], [3.982, 8.43, 12.429], [5.14, 2.11, 12.49], [11.842, 8.075, 9.186], [5.741, 0.274, 1.877], [8.847, 2.835, 8.96], [7.223, 10.912, 0.166], [12.791, 3.667, 12.921], [1.128, 0.267, 5.652], [2.409, 4.862, 6.481], [10.174, 11.206, 6.838], [8.432, 0.566, 4.649], [12.518, 6.025, 1.602], [12.602, 3.024, 7.514], [11.616, 11.101, 10.161], [9.093, 0.044, 11.241], [6.504, 5.711, 11.652], [7.357, 13.094, 8.03], [1.736, 11.877, 8.758], [12.989, 1.014, 10.233], [8.134, 9.139, 10.695], [5.493, 6.79, 4.382], [3.467, 11.14, 0.656], [5.396, 11.624, 10.508], [8.019, 3.115, 13.215]], "Si": [[12.657, 7.027, 7.309], [4.521, 6.706, 11.037], [12.744, 9.967, 0.188], [0.147, 10.853, 2.322], [10.384, 3.618, 10.492], [10.938, 10.323, 4.802], [1.036, 9.254, 3.966], [2.536, 4.926, 0.096], [12.633, 3.321, 9.802], [0.321, 8.064, 12.628], [5.602, 11.482, 1.645], [1.316, 6.249, 7.97], [1.192, 6.746, 0.902], [11.483, 4.998, 7.088], [9.656, 2.066, 12.064], [1.208, 3.141, 0.731], [11.889, 12.07, 3.458], [8.195, 6.86, 10.535], [9.205, 4.567, 7.572], [4.471, 4.861, 3.524], [7.853, 6.314, 8.255], [6.696, 0.711, 6.172], [4.482, 0.917, 3.695], [3.586, 11.947, 11.886], [4.783, 7.717, 8.969], [9.247, 7.393, 3.058], [2.48, 8.178, 8.678], [11.18, 4.724, 4.823], [1.652, 11.09, 10.927], [13.004, 11.546, 11.916], [2.998, 4.871, 11.231], [3.444, 0.8, 11.939], [12.991, 0.346, 12.48]]}}, "structure_relaxed_by_dft": {"cubic_cell_side_angstrom": 13.431, "positions_angstrom": {"Ge": [[10.45, 2.984, 2.099], [12.143, 2.771, 3.87], [6.344, 9.627, 8.987], [12.548, 8.487, 5.222], [5.708, 2.964, 4.058], [10.268, 0.427, 6.796], [9.664, 4.872, 0.461], [0.999, 3.211, 3.093], [7.188, 11.217, 4.395], [10.179, 5.769, 11.515], [10.625, 13.263, 9.596], [8.885, 4.227, 5.207], [11.34, 1.739, 0.158], [1.999, 0.994, 3.634], [3.997, 12.683, 8.509], [8.965, 9.654, 3.646], [7.573, 10.842, 6.949], [0.785, 5.092, 10.088], [4.719, 3.219, 10.129], [7.983, 6.448, 4.784], [12.48, 6.711, 11.034], [2.086, 5.286, 4.137], [1.634, 0.912, 0.011], [2.383, 7.535, 2.88], [8.193, 2.694, 3.431], [4.906, 7.839, 2.077], [1.747, 12.706, 1.882], [9.278, 10.644, 1.464], [2.005, 8.735, 11.01], [1.061, 9.747, 7.404], [11.598, 6.777, 3.658], [12.193, 0.481, 4.97]], "Se": [[8.142, 6.565, 1.316], [4.801, 13.011, 5.437], [5.976, 2.854, 6.463], [10.375, 12.759, 1.815], [2.922, 1.322, 9.679], [5.071, 10.155, 3.391], [10.627, 9.089, 0.218], [4.663, 4.853, 1.205], [8.569, 7.822, 6.718], [5.623, 5.87, 7.766], [2.618, 10.1, 5.527], [3.996, 8.403, 12.388], [5.267, 2.002, 12.268], [12.069, 8.265, 9.172], [5.721, 0.313, 1.797], [8.857, 2.763, 8.939], [7.246, 10.842, 0.147], [12.784, 3.658, 12.845], [1.078, 0.293, 5.732], [2.532, 4.902, 6.513], [10.152, 11.251, 6.824], [8.437, 0.531, 4.619], [12.532, 6.017, 1.565], [12.594, 3.041, 7.544], [11.33, 11.082, 10.465], [8.861, 0.116, 11.339], [6.45, 5.67, 11.627], [7.288, 13.123, 8.045], [1.529, 11.83, 8.767], [12.882, 0.965, 10.241], [8.118, 9.111, 10.587], [5.499, 6.815, 4.394], [3.545, 11.078, 0.601], [5.291, 11.514, 10.422], [7.971, 3.227, 13.261]], "Si": [[12.654, 7.032, 7.311], [4.493, 6.7, 10.957], [12.767, 9.933, 0.271], [0.214, 10.851, 2.34], [10.334, 3.596, 10.488], [10.948, 10.336, 4.821], [1.131, 9.281, 3.992], [2.575, 4.912, 0.092], [12.596, 3.27, 9.855], [0.348, 8.044, 12.614], [5.634, 11.479, 1.617], [1.332, 6.215, 7.968], [1.244, 6.737, 0.902], [11.473, 5.018, 7.143], [9.569, 2.1, 12.09], [1.206, 3.14, 0.712], [11.914, 12.032, 3.417], [8.15, 6.832, 10.523], [9.192, 4.512, 7.545], [4.426, 4.903, 3.512], [7.843, 6.253, 8.254], [6.67, 0.717, 6.152], [4.452, 0.945, 3.635], [3.541, 11.906, 11.876], [4.774, 7.71, 8.889], [9.315, 7.402, 3.08], [2.473, 8.164, 8.667], [11.222, 4.731, 4.865], [1.563, 11.097, 10.96], [12.909, 11.542, 12.008], [3.002, 4.841, 11.176], [3.454, 0.777, 11.87], [12.969, 0.364, 12.523]]}}, "run_times": ["melt and quench on a learned NEP in LAMMPS, and an anneal on PET-MAD-S 1.6, 6 runs (100 atoms): 1,029 to 1,521 s each on 4 vCPUs (AMD EPYC).", "r²SCAN+rVV10 relaxation in VASP, 6 runs (100 atoms): 286 to 1,026 s each on 16 vCPUs (AMD EPYC).", "r²SCAN response to a field in VASP, with no result: 5,083 s on 16 vCPUs (AMD EPYC).", "r²SCAN+rVV10 elastic constants in VASP, 6 runs (100 atoms): 559 to 1,486 s each on 16 vCPUs (AMD EPYC, Intel Xeon).", "HSE06 levels in VASP, 4 runs (100 atoms): 122 to 152 s each on 16 vCPUs (AMD EPYC).", "r²SCAN optical spectrum in VASP, 4 runs (100 atoms): 481 to 720 s each on 16 vCPUs (AMD EPYC).", "r²SCAN response to a field in VASP, 3 runs (100 atoms): 771 to 2,240 s each on 16 vCPUs (AMD EPYC, Intel Xeon).", "r²SCAN+rVV10 force constants in VASP, 3 runs (100 atoms): 390 to 545 s each on 16 vCPUs (AMD EPYC)."]}